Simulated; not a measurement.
{"formula": "Sr2MgF6", "space_group": "P2_1/c", "property": "relaxed structure and formation energy", "method": {"name": "r²SCAN", "program": "dft", "known_error": "On oxides and halides in our tests, it missed measured formation enthalpies by 0.07 eV per atom and volumes by 1% on average. Its competing phases and elements may have used any of our builds. Put on one zero, their energies agreed within 0.13 meV per atom in nine of ten, but about one magnetic run in fifty ended in another state."}, "notes": ["A learned potential took the relaxation's first steps, and DFT finished it. No distortion of lower symmetry was looked for, except any that an order of spins or orbitals brings, so the crystal may be unstable against one.", "The hull is built from a list of measured and predicted phases of these elements, in the same method. Most of those were relaxed by a learned potential and then loosely by DFT, which in a few left the potential's cell as it was.", "A label such as F1 counts that element's sites, in the structure's order.", "The formation energy is relative to fcc Sr (ferromagnetic in r²SCAN, unlike the real metal; the moments lower that metal by about 8 meV per Sr atom), hcp Mg and F₂ molecules.", "Our list of phases has no other structure of this formula, so none was compared.", "The gap of a halide in r²SCAN is typically 25 to 35% too narrow, by our tests."], "values": {"formation_energy_eV_per_atom": -4.04, "energy_above_hull_meV_per_atom": 65, "cohesive_energy_eV_per_atom": 5.22, "band_gap_eV": 7.94, "gap_is_direct": false, "least_direct_gap_eV": 7.95, "density_g_per_cm3": 3.92, "volume_Å3_per_atom": 14.75, "magnetic_order": "none", "dimensions_of_bonding": 3, "is_polar": false, "nearest_neighbours_Å": {"Mg–F": 1.94, "Sr–F": 2.43}, "neighbours": {"Sr": "8 F at 2.43 to 2.71 Å [1 more F at 3.32 Å]", "Mg": "6 F (2 at 1.94, 2 at 1.96 and 2 at 2.01 Å) [MgF₆ octahedron]", "F1": "1 Mg at 1.94 Å and 2 Sr at 2.43 Å", "F2": "1 Mg at 2.01 Å and 3 Sr (1 at 2.50, 1 at 2.66 and 1 at 2.71 Å)", "F3": "1 Mg at 1.96 Å and 3 Sr (1 at 2.44, 1 at 2.57 and 1 at 2.60 Å)"}, "shortest_distances_of_other_pairs_Å": {"Sr–Mg": 3.19, "Sr–Sr": 3.96}, "lowest_mixture_of_other_formulas": [{"formula": "SrF2", "space_group": "Fm-3m", "share_of_atoms": 0.667, "formation_energy_eV_per_atom": -4.24, "structure_is_from": "the Materials Project"}, {"formula": "MgF2", "space_group": "P4_2/mnm", "share_of_atoms": 0.333, "formation_energy_eV_per_atom": -3.835, "structure_is_from": "the Materials Project"}], "energy_above_that_mixture_meV_per_atom": 65}, "structure": {"cell": {"a": 5.434, "b": 6.415, "c": 9.017, "beta": 122.34}, "sites": [["Sr", "4e", 0.2793, 0.0984, 0.7418], ["Mg", "2a", 0, 0, 0], ["F", "4e", 0.1196, 0.047, 0.2421], ["F", "4e", 0.2014, 0.7222, 0.0639], ["F", "4e", 0.3528, 0.1457, 0.0494]], "relaxed_in": "r²SCAN", "before_relaxation": {"source": "a calculated one from the Alexandria database", "space_group": "P2_1/c", "cell": {"a": 5.609, "b": 6.433, "c": 9.236, "beta": 122.73}, "sites": [["Sr", "4e", 0.2781, 0.0965, 0.7453], ["Mg", "2a", 0, 0, 0], ["F", "4e", 0.107, 0.0514, 0.2377], ["F", "4e", 0.2042, 0.7208, 0.0672], ["F", "4e", 0.3502, 0.1466, 0.0529]]}}, "notes_on_the_results": {"notes": ["Through its 8 F, Sr shares a face with 1 Mg, edges with 4 Sr and 2 Mg, and corners with 6 Sr and 1 Mg. Through its 6 F, Mg shares faces with 2 Sr, edges with 4 Sr, and corners with 2 Sr.", "No moments survive from a start with parallel spins.", "The band gap is indirect, from a point near k = (0, 0.27, 0) to Γ. At their nearest, the two edges' k-points lie 0.26 Å⁻¹ apart. The least direct gap lies at Γ. Here k is in the reciprocal axes of the conventional cell."]}, "run_times": {"relaxation_and_ground_state": ["The learned potential PET-MAD, first guess at the structure, which DFT may not use (18 atoms): 19 s on 4 vCPUs (AMD EPYC).", "r²SCAN single point (18 atoms, 36 k-points, spin-polarised): 16 s on 4 vCPUs (AMD EPYC).", "r²SCAN single point (18 atoms, 144 k-points): 11 s on 16 vCPUs (AMD EPYC).", "r²SCAN relaxation (18 atoms, 36 k-points, 4 steps): 8 s on 16 vCPUs (AMD EPYC).", "r²SCAN single point with band energies (18 atoms, 36 k-points, bands at 98 k-points): 11 s on 16 vCPUs (AMD EPYC).", "r²SCAN single point with band energies (18 atoms, 36 k-points, bands at 14 k-points): 13 s on 4 vCPUs (AMD EPYC).", "Together these used 11 vCPU-minutes."]}}